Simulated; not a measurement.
{"formula": "In15GaBi4", "space_group": "P4/mmm", "property": "orbital make-up of the electronic states", "method": {"name": "r²SCAN+rVV10, with Löwdin's projections of the states", "program": "our DFT code", "known_error": "In our tests on 61 crystals, our DFT code and VASP agreed within 0.05 eV on a centre and 1 point on a share nine times in ten, but another choice of orbitals often changes a share by 10 to 60% of itself, and typically moves a centre by 0.1 eV, or by 0.3 for an early metal's d and 0.7 for a metal's p."}, "notes": ["Our DFT code projects the states on free atoms' orbitals, made orthogonal by Löwdin's method, and our own script averages over energy, so counts and shares are approximate.", "A shell's centre is the mean energy of the middle 80% of its filled states, over all its element's atoms, and its marks are the means around their 10% and 90% points. Its count includes its share of the bonds, so a formally empty shell has one too.", "Energies are from the Fermi level, and states are counted down to −17 eV. A shell may have gaps between its marks, so its centre is a mean and needn't be a level. Weight in a distant band can pull a mark far out, and the centre too.", "Densities of states are of both spins, and are converged to about 5%, except beside narrow peaks and in dips. Those at the Fermi level are averaged over about 0.1 eV, so beside a steep edge they take in its tail.", "The rest of the states lies in shells that aren't named, such as most elements' outer s, or in no orbital, as between the atoms.", "These states are calculated without spin–orbit coupling, which would split Bi 6p and In 5p."], "structure": {"cell": {"a": 4.999, "c": 21.533}, "sites": [["In", "1a", 0, 0, 0], ["In", "2e", 0, 0.5, 0.5], ["In", "2g", 0, 0, 0.1971], ["In", "2g", 0, 0, 0.3985], ["In", "4i", 0, 0.5, 0.0898], ["In", "4i", 0, 0.5, 0.2951], ["Ga", "1c", 0.5, 0.5, 0], ["Bi", "2h", 0.5, 0.5, 0.1875], ["Bi", "2h", 0.5, 0.5, 0.3957]], "relaxed_in": "r²SCAN+rVV10", "starting_structure": "a calculated one from the Alexandria database"}, "values": {"filled_shells": {"In 5s": {"electrons_per_atom": 1.4, "centre_eV": -4.44, "lower_mark_eV": -7.9, "upper_mark_eV": -0.9}, "In 5p": {"electrons_per_atom": 1.6, "centre_eV": -3.75, "lower_mark_eV": null, "upper_mark_eV": -0.7}, "Ga 4s": {"electrons_per_atom": 1.4, "centre_eV": -5.01, "lower_mark_eV": -8.6, "upper_mark_eV": -1.4}, "Ga 4p": {"electrons_per_atom": 1.7, "centre_eV": -3.65, "lower_mark_eV": -7.9, "upper_mark_eV": -0.5}, "Bi 6s": {"electrons_per_atom": 1.8, "centre_eV": -10.59, "lower_mark_eV": -11.9, "upper_mark_eV": -4.3}, "Bi 6p": {"electrons_per_atom": 3.0, "centre_eV": -2.85, "lower_mark_eV": -6.7, "upper_mark_eV": -0.5}}, "states_at_the_fermi_level_per_eV_per_atom": 0.45, "mean_states_per_eV_per_atom_in_ranges_from_the_fermi_level": {"−1.5 to 0 eV": 0.46, "−0.3 to 0 eV": 0.45, "0 to 0.3 eV": 0.44, "0 to 1.5 eV": 0.47}, "shares_at_the_fermi_level_percent": {"In 5p": 47, "In 5s": 21, "Bi 6p": 20, "Ga 4p": 6, "Bi 6s": 2, "Ga 4s": 1, "the rest": 3}, "states_at_the_fermi_level_per_eV_per_atom_of_its_element": {"In 5s": 0.13, "In 5p": 0.28, "Ga 4s": 0.059, "Ga 4p": 0.52, "Bi 6s": 0.043, "Bi 6p": 0.46}}, "ground_state": {"method": "r²SCAN+rVV10", "program": "our DFT code", "energy_above_hull_meV_per_atom": 57, "magnetic_order": "none"}, "notes_on_the_results": {"notes": ["Part of In 5p lies far down, among the s bands, which pull its lower mark down to −9.4 eV, so that isn't given as a value.", "Within 1.5 eV of the Fermi level the density of states, per eV and atom and averaged over about 0.1 eV, is highest (0.54) at +1.00 eV. Within 1.5 eV of the Fermi level it is lowest (0.39) at −0.35 eV."]}, "run_times": {"this_property": ["Our DFT code, r²SCAN+rVV10 single point with density of states (20 atoms, 147 k-points, 507-point k-mesh for the density of states): 48 s on 16 vCPUs (Intel Xeon)."]}}